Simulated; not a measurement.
{"formula": "AgPbBrCl2", "space_group": "P2_1/m", "property": "band gap", "method": {"name": "HSE06, without phonons or spin–orbit coupling, but for the values that name the coupling", "program": "dft", "known_error": "In our tests on 56 compounds of Tl, Pb or Bi, HSE06 without spin–orbit coupling missed the measured gap by 0.5 eV on average, and was usually too wide."}, "notes": ["The change that spin–orbit coupling makes to the gap is from HSE06 made self-consistent with it.", "If this is a halide perovskite, its gap with the coupling is far too narrow: in our tests by 0.5 eV with germanium, and in static cubic cells by 1.1 to 2.1 with tin and 1.5 with lead.", "Coordinates of k are in the reciprocal axes of the conventional cell."], "caution": "The crystal's structure or ground state is in some doubt; see the notes after the results.", "values": {"band_gap_eV": 3.31, "gap_type": "direct", "valence_top_at": "zone-boundary point k = (0, 0, 0.5)", "conduction_bottom_at": "zone-boundary point k = (0, 0, 0.5)", "least_direct_gap_eV": 3.31, "band_gap_with_spin_orbit_eV": 3.08, "least_direct_gap_with_spin_orbit_eV": 3.08}, "structure": {"cell": {"a": 7.405, "b": 4.176, "c": 8.564, "beta": 91.47}, "sites": [["Ag", "2e", 0.0779, 0.25, 0.383], ["Pb", "2e", 0.3636, 0.25, 0.7962], ["Br", "2e", 0.7139, 0.25, 0.523], ["Cl", "2e", 0.3745, 0.25, 0.1252], ["Cl", "2e", 0.8866, 0.25, 0.1332]], "relaxed_in": "r²SCAN+rVV10", "starting_structure": "a calculated one from the Alexandria database"}, "ground_state": {"method": "r²SCAN+rVV10", "program": "dft", "energy_above_hull_meV_per_atom": 52, "band_gap_eV": 2.52, "band_gap_with_spin_orbit_eV": 2.32, "magnetic_order": "none"}, "notes_on_the_results": {"notes": ["The valence bands are as high at Γ, to within 0.01 eV.", "The remaining notes are on the crystal's structure and ground state.", "The crystal's relaxation moved far from the starting structure."]}, "run_times": {"this_property": ["HSE06 single point with band energies, 2 runs (10 atoms): 10 s (18 k-points, bands at 1 k-point) and 21 s (36 k-points, bands at 5 k-points) on 16 vCPUs (Intel Xeon).", "HSE06+SOC single point with band energies (10 atoms, 18 k-points, bands at 1 k-point): 94 s on 16 vCPUs (Intel Xeon).", "Together these used 33 vCPU-minutes."]}}